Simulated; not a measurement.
{"formula": "Ba2GaNbO6", "space_group": "Fm-3m", "property": "point defect", "of": {"defect": "O vacancy"}, "method": {"name": "HSE06 supercell at one k-point, with the atoms held where r²SCAN left them after a search in PBEsol, and corrected for its size", "program": "VASP 6.6.1, with our DFT code for the band gap and the permittivities, and pydefect 0.10.1 for the correction", "known_error": "Seven anion vacancies' levels were 0.5 eV from measured ones on average."}, "notes": ["Each charge's spin was chosen at a k-point that splits degenerate levels, and in PBEsol unless another came close there, so a higher one may be the true one.", "The remaining notes are on the crystal's structure and ground state.", "In a wide-gap oxide of Ti, V, Nb, Ta, Mo or W, the gap in r²SCAN is typically 0 to 15% below the measured edge of absorption, by our tests."], "caution": "Some of these results are doubtful; see the notes after them.", "structure": {"cell": {"a": 8.064}, "sites": [["Ba", "8c", 0.25, 0.25, 0.25], ["Ga", "4a", 0, 0, 0], ["Nb", "4b", 0.5, 0.5, 0.5], ["O", "24e", 0.2516, 0, 0]], "relaxed_in": "r²SCAN", "starting_structure": "a calculated one from the Alexandria database"}, "values": {"host_band_gap_eV": 4.81, "stable_charges": [2, 1, 0, -1, -2], "transition_levels": [{"charges": "+2/+1", "above_valence_band_eV": 3.32, "below_conduction_band_eV": 1.49}, {"charges": "+1/0", "above_valence_band_eV": 3.4, "below_conduction_band_eV": 1.41}, {"charges": "0/-1", "above_valence_band_eV": 3.98, "below_conduction_band_eV": 0.83}, {"charges": "-1/-2", "above_valence_band_eV": 4.4, "below_conduction_band_eV": 0.41}]}, "ground_state": {"method": "r²SCAN", "program": "our DFT code", "energy_above_hull_meV_per_atom": 0, "magnetic_order": "none"}, "notes_on_the_results": {"notes": ["Charges from +2 to −2 were calculated, in a supercell of 60 atoms whose images lie 9.9 Å apart. There, at one mean-value k-point, away from Γ, VASP relaxed 13 defect structures with PBEsol, and then, with r²SCAN, the best at each charge that the defect held. A relaxation stops, often at its first step in the second functional, once it is predicted to gain under 4 meV more in the first or 8 meV in the second, and that gain is counted. One that runs out of steps may have up to 50 meV left. The size correction (after Kumagai and Oba) uses a static permittivity of 33.", "VASP then ran HSE06 on five of the defect's structures and on the perfect cell, with the atoms held. Those are the states that were stable in r²SCAN or might become so, and the hybrid hasn't tested any other charge. The valence-band top is the perfect cell's highest level, moved by r²SCAN's step from its k-point to the true top, and the gap of 4.8 eV is HSE06's by our DFT code.", "As the Fermi level rises through the gap, the defect's charge goes from +2 to +1, then 0, then −1, then −2. (+2/+1) lies 3.32 eV above the valence-band top and 1.49 eV below the conduction-band bottom. (+1/0) lies 3.40 eV above the valence-band top and 1.41 eV below the conduction-band bottom. (0/−1) lies 3.98 eV above the valence-band top and 0.83 eV below the conduction-band bottom. (−1/−2) lies 4.40 eV above the valence-band top and 0.41 eV below the conduction-band bottom.", "Counting from the valence-band top, the study from r²SCAN's energies, in the same gap, has (+2/+1) at 3.28 eV; (+1/0) at 3.45 eV; (0/−1) at 4.13 eV; (−1/−2) at 4.44 eV.", "At a charge of +2, its nearest Nb (at first 2.00 Å away) moves about 0.25 Å outwards, and its nearest Ga (at first 2.03 Å away) moves about 0.2 Å outwards. At a charge of +1, with one unpaired electron and 43% of the atoms' spin on one Nb and one Ga, its nearest Nb (at first 2.00 Å away) moves about 0.15 Å outwards, and its nearest Ga (at first 2.03 Å away) moves about 0.1 Å outwards. At a charge of 0, its nearest Nb (at first 2.00 Å away) moves about 0.1 Å outwards, and its nearest Ga (at first 2.03 Å away) moves about 0.45 Å inwards. At a charge of −1, with one unpaired electron and 81% of the atoms' spin on one Nb, its nearest Nb (at first 2.00 Å away) moves by under 0.05 Å on average, and its nearest Ga (at first 2.03 Å away) moves about 0.5 Å inwards. At a charge of −2, with two unpaired electrons and 85% of the atoms' spin on one Nb, its nearest Nb (at first 2.00 Å away) moves about 0.15 Å inwards, and its nearest Ga (at first 2.03 Å away) moves about 0.6 Å inwards.", "The charge +1 is stable by only 0.04 eV, which is within this method's error, so it may not be stable at all. In the study in r²SCAN, the last electron at a charge of −1 and −2 is bound hardly more deeply, if at all, than one that traps itself in the perfect crystal, which gains 0.55 eV with its self-interaction avoided. So it may belong or pass to the host, and those charges may not be stable. In such a compound of Nb, HSE06's gap may be too wide as well as too narrow, and the levels' depths err with it."]}, "run_times": {"this_property": ["Our DFT code, r²SCAN single point (10 atoms, 4×4×4 k-mesh): 5 s on 4 vCPUs (Intel Xeon).", "Our DFT code, HSE06 single point with band energies (10 atoms, 4×4×4 k-mesh, bands at 1 k-point): 11 s on 16 vCPUs (AMD EPYC).", "Our DFT code, r²SCAN single point with band energies (10 atoms, 5×5×5 k-mesh, bands at 4 k-points): 5 s on 4 vCPUs (Intel Xeon).", "Our DFT code, r²SCAN DFPT Γ-point phonons, permittivity and Born charges with their ground state (10 atoms, 4×4×4 k-mesh, further k-points of its own for the field's response): 54 s on 4 vCPUs (Intel Xeon).", "pydefect, finite-size charge corrections, 18 runs: 2 to 6 s each on 4 vCPUs (AMD EPYC), summing to 54 s.", "Its runs, timed or not, include those on the perfect crystal, and the semilocal search for the defect's structures."]}}